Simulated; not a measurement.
{"formula": "CuCo4FeSe8", "space_group": "F-43m", "property": "orbital make-up of the electronic states", "method": {"name": "r²SCAN, with Löwdin's projections of the states", "program": "our DFT code", "known_error": "In our tests on 61 crystals, our DFT code and VASP agreed within 0.05 eV on a centre and 1 point on a share nine times in ten, but another choice of orbitals often changes a share by 10 to 60% of itself, and typically moves a centre by 0.1 eV, or by 0.3 for an early metal's d and 0.7 for a metal's p."}, "notes": ["Our DFT code projects the states on free atoms' orbitals, made orthogonal by Löwdin's method, and our own script averages over energy, so counts and shares are approximate.", "A shell's centre is the mean energy of the middle 80% of its filled states, over all its element's atoms, and its marks are the means around their 10% and 90% points. Its count includes its share of the bonds, so a formally empty shell has one too.", "Energies are from the valence-band top, and states are counted down to −12 eV, or −17 for Se 4p. A shell may have gaps between its marks, so its centre is a mean and needn't be a level. Weight in a distant band can pull a mark far out, and the centre too.", "The shares of the highest filled and the lowest empty state are means over any states that are degenerate with them. Those within 0.3 eV can differ, since a flatter band nearby can outweigh that state.", "The rest of the states lies in shells that aren't named, such as most elements' outer s, or in no orbital, as between the atoms. Most metals' empty p shells aren't projected on, so their neighbours' counts and shares take in part of that weight.", "These states are calculated without spin–orbit coupling, which would split Se 4p.", "The remaining notes are on the crystal's structure and ground state.", "r²SCAN's large moments can open a gap in a chalcogenide or pnictide of Fe, Co or Ni that is really a metal, as FeSe is, though a real gap may also be over twice as wide.", "r²SCAN can choose the wrong magnetic order, or give one to a crystal that really has none."], "caution": "The crystal's structure or ground state is in some doubt; see the notes after the results.", "values": {"filled_shells": {"Cu 3d": {"electrons_per_atom": 9.7, "centre_eV": -2.39, "lower_mark_eV": -3.8, "upper_mark_eV": -1.3}, "Co 3d": {"electrons_per_atom": 7.7, "centre_eV": -1.66, "lower_mark_eV": -3.8, "upper_mark_eV": -0.7}, "Fe 3d": {"electrons_per_atom": 6.4, "centre_eV": -3.59, "lower_mark_eV": -5.3, "upper_mark_eV": -0.7}, "Se 4p": {"electrons_per_atom": 4.5, "centre_eV": -3.66, "lower_mark_eV": -5.9, "upper_mark_eV": -1.0}}, "shares_within_0.3_eV_of_the_valence_band_top_percent": {"Se 4p": 43, "Co 3d": 33, "Fe 3d": 14, "Cu 3d": 5, "the rest": 4}, "shares_within_0.3_eV_of_the_conduction_band_bottom_percent": {"Fe 3d": 45, "Co 3d": 27, "Se 4p": 21, "Cu 3d": 1, "the rest": 7}, "shares_of_the_highest_filled_state_percent": {"Se 4p": 43, "Fe 3d": 38, "Co 3d": 12, "Cu 3d": 4, "the rest": 3}, "shares_of_the_lowest_empty_state_percent": {"Fe 3d": 54, "Co 3d": 27, "Se 4p": 13, "Cu 3d": 1, "the rest": 4}}, "structure": {"cell": {"a": 10.016}, "sites": [["Cu", "4a", 0, 0, 0], ["Co", "16e", 0.6268, 0.6268, 0.6268], ["Fe", "4c", 0.25, 0.25, 0.25], ["Se", "16e", 0.3865, 0.3865, 0.3865], ["Se", "16e", 0.862, 0.862, 0.862]], "relaxed_in": "r²SCAN", "starting_structure": "a calculated one, made by putting other elements into a structure from the Materials Project or the Crystallography Open Database and relaxing it with the learned potential PET-OMat"}, "ground_state": {"method": "r²SCAN", "program": "our DFT code", "energy_above_hull_meV_per_atom": 10, "magnetic_order": "antiferromagnetic", "kind_of_order_is_decided_in_this_method": false}, "notes_on_the_results": {"notes": ["The remaining notes are on the crystal's structure and ground state.", "The magnetic order is undecided, since the states that were compared may fill their orbitals differently."]}, "run_times": {"this_property": ["Our DFT code, r²SCAN single point with density of states (28 atoms, 5×5×5 k-mesh, 9×9×9 k-mesh for the density of states, spin-polarised): 7.8 min on 16 vCPUs (AMD EPYC)."]}}